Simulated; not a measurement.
{"material": "amorphous SiO₂/largely crystalline HfO₂ with an oxide layer of 50% Ce and 50% Ge", "family": "dipole layers between amorphous silica and largely crystalline hafnia", "design": {"dopant": "Ge", "codopant": "Ce", "share": 50}, "added_cations_1e14_per_cm2": {"Ce": 3.63, "Ge": 3.63}, "method": "Learned potentials made this structure. NEP89 quenched the two films, and PET-MAD relaxed them, and then, with every mass set to 25 u, melted the middle of the stack at 5000 K, held it at 3200 K for 4.5 ps, cooled it to 1400 K in 9 ps and then to 100 K, and relaxed it. r²SCAN at 500 eV (PAW, Γ point, dipole correction) then relaxed it for up to 12 steps, towards 0.12 eV/Å. Atoms tagged 0 stayed where the potentials put them, and those tagged 2 moved as one body. The undoped stacks' and crystalline oxides' values were calculated beforehand in the DFT code, with the same PAW files. A threshold shift is the vacuum step of a blank, which is the same stack with a layer of HfO₂, less this stack's.", "check_against_measurements": "This method missed its check: for six elements, differences between mean shifts were 0.32 V off, where 0.25 was allowed and predicting no change gives 0.44. That supports a large change's direction, and not its size. The other quantities are unchecked. No measured shift was compared for Ce. No measured shift was compared for Ge.", "limits": "There is no silicon channel, gate metal or fixed charge, and the layer was put at the interface by hand. The potentials have no explicit long-range electrostatics. PET-MAD's energies favour large dipoles more than r²SCAN's do, so it probably exaggerates differences between layers. The slab's free faces can set its gap. The melt's height is fixed by an assumed volume for each oxide, which the added thickness mostly repeats.", "note": "This is one small glass. Its step scatters from glass to glass by 0.6 to 1.2 V, depending on the layer, so only the mean of many is a prediction. A state's shares are as the DFT code divides it among the atoms, and another division would give other shares.", "zero_of_the_shifts": "The blank only adds HfO₂ to HfO₂, which should shift nothing, yet its vacuum step lies 0.26 ± 0.05 V from that of the stack with no layer, for an unknown cause. So the zero of these shifts is unsure by about that much, and those from the blank were mostly more negative than the measured ones.", "threshold_shift_of_all_cells_V": {"mean": -0.392, "standard_error": 0.061, "cells": 122, "mean_from_the_stack_with_no_layer": -0.126}, "r2SCAN": {"vacuum_step_hafnia_less_silica_eV": -1.539, "slab_gap_eV": 0.768, "highest_filled_state_shares": {"Si": 0.0, "O": 0.91, "Hf": 0.03, "Ce": 0.06, "Ge": 0.0}, "lowest_empty_state_shares": {"Si": 0.0, "O": 0.04, "Hf": 0.0, "Ce": 0.96, "Ge": 0.0}, "threshold_shift_V": -0.483, "largest_force_left_eV_per_angstrom": 0.074, "dopants": {"Ce": {"effective_coordination_number": 4.86, "oxygen_bond_angstrom": 2.236, "share_of_its_oxygens_on_Si": 0.36, "share_of_its_oxygens_on_Hf": 0.68}, "Ge": {"effective_coordination_number": 4.17, "oxygen_bond_angstrom": 1.777, "share_of_its_oxygens_on_Si": 0.44, "share_of_its_oxygens_on_Hf": 0.5}}, "Si_O_Si_bridges": 39, "oxygens_on_one_Si": 18, "O_O_bonds": 0}, "structure_from_the_learned_potentials": {"cell_angstrom": [10.5, 10.5, 30.0], "elements": "Si O Si O Si O Si Si O O O Si O Si O O O Si O O O O Si O Si O O O O Si O O O O O O Si Si Si Si Si O O O O O Si O O O O O O O O O Si O O O Si Si O O O Si O Si O O Si Si O O Hf Hf O O Hf O Hf O O O O Hf Hf O Hf O Hf O O Hf O O O O O Hf O Hf O O O O Hf O O O O Hf O O Hf O O Hf Hf O O Hf O Hf Hf O Hf O O O Hf O O O Hf O O O O O O Hf Hf O O O Ce O O O O O O Ge Ge O Ce Ge O O Ce Ge O O Ce O O O", "tags": "010100001111110111111101100110010010111010000111100000100001010011010010121221122121122112221112211121211111221211112211122212121221221222121222111111111111111111111111", "positions_angstrom": [[3.743, 9.258, 7.533], [2.945, 7.206, 15.661], [0.996, 9.025, 6.691], [5.794, 2.8, 11.165], [5.669, 6.847, 7.699], [3.729, 0.395, 7.746], [1.188, 6.043, 6.372], [9.689, 3.949, 6.14], [9.947, 6.325, 12.162], [9.386, 8.988, 12.59], [0.392, 9.884, 14.769], [8.719, 1.255, 9.566], [1.308, 7.576, 10.534], [1.721, 3.999, 10.956], [6.398, 7.084, 9.124], [2.015, 0.392, 12.888], [9.358, 4.353, 14.661], [0.337, 2.887, 17.827], [0.462, 4.445, 10.009], [6.941, 9.496, 11.646], [7.227, 8.147, 20.815], [2.291, 0.933, 15.406], [3.985, 4.706, 6.493], [6.146, 4.197, 17.166], [5.331, 2.787, 17.391], [5.349, 4.508, 5.567], [6.988, 3.467, 7.401], [8.547, 2.576, 10.484], [4.783, 7.965, 12.207], [10.188, 5.199, 8.806], [9.614, 4.097, 7.768], [1.661, 10.27, 10.415], [8.946, 6.193, 9.09], [3.477, 3.138, 6.732], [1.814, 5.279, 11.974], [4.702, 2.614, 8.813], [7.293, 3.421, 11.087], [6.381, 8.07, 12.137], [4.38, 2.665, 10.386], [4.295, 1.884, 7.429], [8.403, 10.122, 11.984], [2.595, 9.152, 6.384], [4.532, 5.652, 7.744], [8.241, 4.316, 5.435], [0.747, 9.041, 8.302], [3.282, 3.873, 10.488], [1.209, 0.705, 14.266], [7.34, 6.917, 11.394], [4.232, 2.59, 16.236], [8.18, 1.117, 6.397], [0.695, 7.567, 6.025], [9.844, 1.242, 8.406], [0.072, 10.287, 6.203], [0.232, 5.026, 5.554], [3.681, 1.326, 10.979], [2.716, 5.594, 5.968], [6.854, 4.629, 6.25], [5.634, 1.477, 6.616], [7.288, 1.22, 8.808], [7.812, 3.772, 12.579], [9.772, 1.103, 6.755], [0.994, 6.7, 11.901], [5.046, 8.304, 7.196], [3.22, 8.6, 8.926], [7.112, 4.71, 10.139], [7.521, 6.238, 9.912], [6.85, 6.189, 6.759], [1.729, 8.851, 9.602], [0.929, 5.877, 7.983], [10.278, 2.436, 5.956], [2.148, 0.978, 11.384], [7.044, 1.832, 7.312], [3.598, 0.299, 17.89], [3.118, 3.081, 22.552], [3.478, 9.961, 19.948], [1.87, 6.572, 24.139], [5.973, 4.827, 24.562], [9.597, 4.959, 20.956], [0.09, 10.151, 19.962], [0.723, 4.823, 24.565], [1.87, 3.075, 24.138], [8.511, 10.443, 19.3], [8.368, 3.074, 22.553], [1.222, 6.951, 17.913], [3.785, 8.325, 18.384], [9.781, 8.323, 23.034], [7.12, 3.075, 24.139], [6.761, 7.764, 13.707], [8.241, 1.015, 17.491], [0.725, 8.323, 24.559], [4.532, 8.327, 23.034], [5.647, 10.076, 22.749], [8.252, 2.897, 18.419], [8.869, 3.078, 20.362], [2.178, 5.661, 20.116], [0.725, 1.325, 24.562], [8.367, 6.578, 22.552], [5.632, 7.529, 16.628], [9.84, 1.335, 20.977], [4.062, 6.475, 20.122], [3.166, 4.828, 24.511], [7.9, 6.334, 20.451], [0.396, 6.571, 22.749], [8.236, 0.88, 12.952], [1.867, 0.852, 20.026], [3.995, 5.811, 17.984], [7.128, 10.07, 20.658], [10.246, 1.419, 17.491], [0.398, 3.075, 22.748], [3.116, 10.074, 22.551], [7.176, 4.374, 20.458], [9.782, 4.823, 23.036], [10.39, 9.288, 18.104], [4.481, 4.656, 20.957], [5.446, 9.556, 17.339], [7.756, 6.076, 17.371], [8.417, 1.328, 24.51], [1.868, 10.073, 24.136], [8.291, 4.261, 16.469], [7.138, 1.686, 20.73], [4.285, 8.289, 20.96], [9.782, 1.326, 23.035], [5.974, 1.325, 24.564], [7.118, 6.576, 24.138], [5.711, 2.999, 20.5], [3.167, 8.325, 24.509], [0.712, 7.005, 19.912], [3.166, 1.327, 24.504], [1.765, 8.771, 20.024], [8.414, 4.826, 24.507], [4.532, 4.826, 23.035], [0.326, 3.209, 19.45], [8.417, 8.326, 24.511], [8.366, 10.077, 22.553], [8.873, 2.504, 13.906], [5.646, 3.076, 22.75], [3.117, 6.576, 22.552], [5.975, 8.328, 24.561], [4.319, 1.425, 20.936], [0.394, 10.074, 22.749], [9.991, 8.452, 20.954], [4.534, 1.325, 23.033], [7.12, 10.076, 24.14], [5.646, 6.577, 22.747], [1.987, 2.726, 17.708], [9.03, 0.023, 10.539], [4.554, 7.976, 14.452], [7.082, 5.279, 15.017], [5.567, 9.984, 19.391], [7.502, 9.624, 16.982], [8.12, 2.266, 15.74], [4.743, 9.72, 15.475], [6.015, 6.384, 19.331], [5.919, 6.036, 17.577], [10.485, 8.474, 13.851], [0.232, 1.945, 14.055], [2.407, 2.971, 20.255], [2.877, 7.115, 17.374], [6.19, 1.397, 17.446], [10.223, 4.141, 17.064], [8.303, 5.935, 13.583], [2.966, 1.536, 16.834], [9.622, 7.464, 14.988], [1.348, 2.431, 11.341], [9.212, 7.952, 17.192], [1.412, 7.715, 13.143], [9.345, 6.784, 19.126], [4.589, 2.99, 18.831]]}, "structure_after_r2SCAN": {"cell_angstrom": [10.5, 10.5, 30.0], "elements": "Si O Si O Si O Si Si O O O Si O Si O O O Si O O O O Si O Si O O O O Si O O O O O O Si Si Si Si Si O O O O O Si O O O O O O O O O Si O O O Si Si O O O Si O Si O O Si Si O O Hf Hf O O Hf O Hf O O O O Hf Hf O Hf O Hf O O Hf O O O O O Hf O Hf O O O O Hf O O O O Hf O O Hf O O Hf Hf O O Hf O Hf Hf O Hf O O O Hf O O O Hf O O O O O O Hf Hf O O O Ce O O O O O O Ge Ge O Ce Ge O O Ce Ge O O Ce O O O", "tags": "010100001111110111111101100110010010111010000111100000100001010011010010121221122121122112221112211121211111221211112211122212121221221222121222111111111111111111111111", "positions_angstrom": [[3.743, 9.258, 7.533], [3.183, 7.565, 15.759], [0.996, 9.025, 6.691], [5.823, 2.845, 11.182], [5.669, 6.847, 7.699], [3.729, 0.395, 7.746], [1.188, 6.043, 6.372], [9.689, 3.949, 6.14], [9.96, 6.371, 12.119], [9.537, 9.136, 12.63], [0.636, 9.918, 14.842], [8.721, 1.316, 9.565], [1.325, 7.592, 10.529], [1.74, 4.01, 10.95], [6.398, 7.084, 9.124], [2.138, 0.48, 12.947], [9.481, 4.482, 14.708], [0.543, 3.178, 18.026], [0.478, 4.439, 10.0], [7.043, 9.664, 11.743], [7.351, 8.57, 21.013], [2.413, 1.139, 15.504], [3.985, 4.706, 6.493], [6.318, 4.492, 17.32], [5.462, 3.113, 17.544], [5.349, 4.508, 5.567], [6.988, 3.467, 7.401], [8.538, 2.663, 10.443], [4.899, 8.16, 12.325], [10.188, 5.199, 8.806], [9.614, 4.097, 7.768], [1.696, 10.271, 10.463], [8.946, 6.193, 9.09], [3.477, 3.138, 6.732], [1.82, 5.294, 11.965], [4.702, 2.614, 8.813], [7.323, 3.475, 11.152], [6.498, 8.224, 12.186], [4.413, 2.689, 10.39], [4.295, 1.884, 7.429], [8.523, 10.26, 12.058], [2.595, 9.152, 6.384], [4.532, 5.652, 7.744], [8.241, 4.316, 5.435], [0.747, 9.041, 8.302], [3.304, 3.887, 10.492], [1.366, 0.796, 14.342], [7.404, 7.091, 11.387], [4.393, 2.866, 16.363], [8.18, 1.117, 6.397], [0.695, 7.567, 6.025], [9.844, 1.242, 8.406], [0.072, 10.287, 6.203], [0.232, 5.026, 5.554], [3.724, 1.345, 10.983], [2.716, 5.594, 5.968], [6.854, 4.629, 6.25], [5.634, 1.477, 6.616], [7.288, 1.22, 8.808], [7.882, 3.795, 12.642], [9.772, 1.103, 6.755], [1.011, 6.723, 11.893], [5.046, 8.304, 7.196], [3.22, 8.6, 8.926], [7.114, 4.82, 10.296], [7.546, 6.312, 9.945], [6.85, 6.189, 6.759], [1.736, 8.871, 9.607], [0.929, 5.877, 7.983], [10.278, 2.436, 5.956], [2.199, 0.999, 11.405], [7.044, 1.832, 7.312], [3.744, 0.597, 18.014], [3.316, 3.546, 22.686], [3.661, 10.409, 20.082], [2.067, 7.038, 24.272], [6.17, 5.293, 24.696], [9.79, 5.42, 21.085], [0.223, 10.669, 19.96], [0.92, 5.289, 24.698], [2.067, 3.54, 24.272], [8.633, 10.819, 19.498], [8.565, 3.54, 22.686], [1.4, 7.353, 17.92], [3.998, 8.598, 18.54], [9.979, 8.788, 23.168], [7.317, 3.541, 24.273], [6.91, 7.92, 13.75], [8.37, 1.322, 17.706], [0.922, 8.789, 24.692], [4.729, 8.792, 23.168], [5.844, 10.542, 22.882], [8.434, 3.268, 18.57], [9.082, 3.538, 20.493], [2.399, 6.337, 20.188], [0.922, 1.791, 24.695], [8.564, 7.044, 22.686], [5.861, 7.845, 16.719], [10.03, 1.805, 21.09], [4.298, 6.963, 20.218], [3.363, 5.294, 24.644], [8.105, 6.794, 20.6], [0.593, 7.037, 22.882], [8.373, 0.996, 13.054], [2.065, 1.365, 20.181], [4.214, 6.123, 18.073], [7.256, 10.489, 20.852], [10.439, 1.656, 18.009], [0.595, 3.541, 22.882], [3.313, 10.54, 22.684], [7.377, 4.834, 20.588], [9.98, 5.289, 23.169], [10.424, 9.556, 18.205], [4.654, 5.101, 21.066], [5.613, 9.829, 17.497], [7.97, 6.333, 17.347], [8.614, 1.794, 24.644], [2.066, 10.539, 24.269], [8.464, 4.461, 16.535], [7.301, 2.122, 20.895], [4.437, 8.762, 21.09], [9.98, 1.791, 23.168], [6.171, 1.791, 24.698], [7.315, 7.042, 24.271], [5.935, 3.473, 20.631], [3.364, 8.791, 24.643], [0.875, 7.574, 19.895], [3.364, 1.792, 24.637], [1.907, 9.35, 19.983], [8.611, 5.292, 24.641], [4.729, 5.292, 23.169], [0.579, 3.708, 19.588], [8.615, 8.791, 24.644], [8.564, 10.542, 22.687], [8.995, 2.62, 14.016], [5.843, 3.541, 22.884], [3.314, 7.041, 22.686], [6.172, 8.794, 24.695], [4.485, 1.898, 21.07], [0.591, 10.54, 22.882], [10.188, 8.935, 21.039], [4.732, 1.791, 23.166], [7.318, 10.541, 24.273], [5.843, 7.043, 22.881], [2.166, 2.976, 17.814], [9.093, 0.146, 10.592], [4.779, 8.323, 14.561], [7.177, 5.346, 15.071], [5.73, 10.393, 19.528], [7.664, 9.936, 17.162], [8.34, 2.416, 15.9], [4.966, 10.07, 15.645], [6.275, 6.828, 19.382], [6.136, 6.34, 17.662], [10.609, 8.563, 13.88], [0.329, 1.988, 14.144], [2.656, 3.364, 20.388], [3.088, 7.417, 17.472], [6.36, 1.759, 17.644], [10.407, 4.302, 17.104], [8.352, 6.027, 13.594], [3.122, 1.792, 16.902], [9.692, 7.592, 15.009], [1.377, 2.439, 11.349], [9.313, 8.221, 17.192], [1.454, 7.714, 13.145], [9.468, 7.206, 19.196], [4.728, 3.362, 18.982]]}, "run_times": ["melt and quench of 2 cells with the learned potential PET-MAD, 64 runs (168 atoms): 2,917 to 5,629 s each on 4 vCPUs (AMD EPYC, Intel Xeon).", "r²SCAN relaxation, 128 runs (168 atoms): 474 to 12,619 s each on 16 vCPUs (AMD EPYC, Intel Xeon).", "HSE06 single point, 4 runs (168 atoms): 518 to 1,249 s each on 16 vCPUs (AMD EPYC, Intel Xeon)."]}